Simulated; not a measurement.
{"formula": "Y2PdAl", "space_group": "Fm-3m", "property": "plasma frequency and Fermi velocity", "method": {"name": "r²SCAN", "program": "The DFT code and BoltzTraP2 26.3.1", "known_error": "In our tests on 28 metals, its plasma frequencies missed the measured ones by 13% in the median and were mostly too high, most of all in the magnets Fe and FeSn, at 1.7 and 2.6 times the measured."}, "notes": ["BoltzTraP2 interpolated the bands from 511 irreducible k-points. The sums over the Fermi surface are at 300 K, without spin–orbit coupling. The plasma frequency is Drude's, unscreened. All electrons are taken to have one mean free path λ, which isn't calculated. Correlations that make electrons heavier are left out."], "caution": "The crystal's structure or ground state is in some doubt; see the notes after the results.", "structure": {"cell": {"a": 7.151}, "sites": [["Y", "8c", 0.25, 0.25, 0.25], ["Pd", "4a", 0, 0, 0], ["Al", "4b", 0.5, 0.5, 0.5]], "relaxed_in": "r²SCAN", "starting_structure": "a calculated one from the Alexandria database"}, "values": {"plasma_frequency_eV": 4.84, "rms_fermi_velocity_1e5_m_per_s": 5.55, "resistivity_times_mean_free_path_1e-16_ohm_m2": 12.2}, "ground_state": {"method": "r²SCAN", "program": "dft", "energy_above_hull_meV_per_atom": 98, "magnetic_order": "none"}, "notes_on_the_results": {"notes": ["On their own k-mesh, these sums have 0.67 states per eV and atom at the Fermi level.", "The remaining notes are on the crystal's structure and ground state.", "Another structure of this formula, one from Alexandria in space group P4/mmm, lies 53 meV per atom below the crystal."]}, "run_times": {"this_property": ["r²SCAN single point with band energies, 7 runs (4 atoms, 8×8×8 k-mesh): from 8 s (bands at 35 k-points) to 15 s (bands at 195 k-points) on 4 vCPUs (Intel Xeon), summing to 71 s.", "BoltzTraP2, band interpolation and Boltzmann transport, 4 runs (4 atoms, 4 bands): from 6 s (35 irreducible k-points) to 8 s (511 irreducible k-points) on 4 vCPUs (Intel Xeon), summing to 28 s.", "Together these used 6.6 vCPU-minutes."]}}